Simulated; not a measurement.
{"formula": "Ga5Bi", "space_group": "Cmmm", "property": "orbital make-up of the electronic states", "method": {"name": "r²SCAN, with Löwdin's projections of the states", "program": "our DFT code", "known_error": "In our tests on 61 crystals, our DFT code and VASP agreed within 0.05 eV on a centre and 1 point on a share nine times in ten, but another choice of orbitals often changes a share by 10 to 60% of itself, and typically moves a centre by 0.1 eV, or by 0.3 for an early metal's d and 0.7 for a metal's p."}, "notes": ["Our DFT code projects the states on free atoms' orbitals, made orthogonal by Löwdin's method, and our own script averages over energy, so counts and shares are approximate.", "A shell's centre is the mean energy of the middle 80% of its filled states, over all its element's atoms, and its marks are the means around their 10% and 90% points. Its count includes its share of the bonds, so a formally empty shell has one too.", "Energies are from the Fermi level, and states are counted down to −17 eV. A shell may have gaps between its marks, so its centre is a mean and needn't be a level. Weight in a distant band can pull a mark far out, and the centre too.", "Densities of states are of both spins, and are converged to about 5%, except beside narrow peaks and in dips. Those at the Fermi level are averaged over about 0.1 eV, so beside a steep edge they take in its tail.", "The rest of the states lies in shells that aren't named, such as most elements' outer s, or in no orbital, as between the atoms.", "These states are calculated without spin–orbit coupling, which would split Bi 6p."], "caution": "The crystal's structure or ground state is in some doubt; see the notes after the results.", "values": {"filled_shells": {"Ga 4s": {"electrons_per_atom": 1.3, "centre_eV": -5.37, "lower_mark_eV": -9.3, "upper_mark_eV": -1.3}, "Ga 4p": {"electrons_per_atom": 1.8, "centre_eV": -3.99, "lower_mark_eV": null, "upper_mark_eV": -0.7}, "Bi 6s": {"electrons_per_atom": 1.8, "centre_eV": -10.54, "lower_mark_eV": -12.4, "upper_mark_eV": -4.0}, "Bi 6p": {"electrons_per_atom": 2.8, "centre_eV": -3.09, "lower_mark_eV": -7.4, "upper_mark_eV": -0.6}}, "states_at_the_fermi_level_per_eV_per_atom": 0.38, "mean_states_per_eV_per_atom_in_ranges_from_the_fermi_level": {"−1.5 to 0 eV": 0.42, "−0.3 to 0 eV": 0.39, "0 to 0.3 eV": 0.37, "0 to 1.5 eV": 0.42}, "shares_at_the_fermi_level_percent": {"Ga 4p": 56, "Ga 4s": 21, "Bi 6p": 18, "Bi 6s": 2, "the rest": 2}, "states_at_the_fermi_level_per_eV_per_atom_of_its_element": {"Ga 4s": 0.095, "Ga 4p": 0.25, "Bi 6s": 0.053, "Bi 6p": 0.4}}, "structure": {"cell": {"a": 5.257, "b": 12.139, "c": 3.952}, "sites": [["Ga", "2a", 0, 0, 0], ["Ga", "4i", 0, 0.3006, 0], ["Ga", "4j", 0, 0.1537, 0.5], ["Bi", "2c", 0.5, 0, 0.5]], "relaxed_in": "r²SCAN", "starting_structure": "a calculated one from the Alexandria database"}, "ground_state": {"method": "r²SCAN", "program": "our DFT code", "energy_above_hull_meV_per_atom": 195, "magnetic_order": "none"}, "notes_on_the_results": {"notes": ["Part of Ga 4p lies far down, among the s bands, which pull its lower mark down to −9.8 eV, so that isn't given as a value.", "Within 1.5 eV of the Fermi level the density of states, per eV and atom and averaged over about 0.1 eV, is highest (0.48) at +1.45 eV. Within 1.5 eV of the Fermi level it is lowest (0.36) at −0.30 eV.", "The remaining notes are on the crystal's structure and ground state.", "The crystal's relaxation moved far from the starting structure."]}, "run_times": {"this_property": ["Our DFT code, r²SCAN single point with density of states (6 atoms, 576 k-points, 3,332-point k-mesh for the density of states): 20 s on 16 vCPUs (AMD EPYC)."]}}